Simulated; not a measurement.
{"formula": "SrTi2As2O", "space_group": "P4/mmm", "property": "plasma frequency and Fermi velocity", "method": {"name": "r²SCAN", "program": "The DFT code and BoltzTraP2 26.3.1", "known_error": "In our tests on 28 metals, its plasma frequencies missed the measured ones by 13% in the median and were mostly too high, most of all in the magnets Fe and FeSn, at 1.7 and 2.6 times the measured."}, "notes": ["BoltzTraP2 interpolated the bands from 301 irreducible k-points. The sums over the Fermi surface are at 300 K, without spin–orbit coupling. The plasma frequency is Drude's, unscreened. All electrons are taken to have one mean free path λ, which isn't calculated. Correlations that make electrons heavier are left out.", "These are the figures of the magnetic order that is given, and can change much with that order."], "caution": "Some of these results are doubtful; see the notes after them.", "structure": {"cell": {"a": 4.015, "c": 7.127}, "sites": [["Sr", "1a", 0, 0, 0], ["Ti", "2e", 0, 0.5, 0.5], ["As", "2h", 0.5, 0.5, 0.2476], ["O", "1b", 0, 0, 0.5]], "relaxed_in": "r²SCAN", "starting_structure": "a calculated one, made by putting other elements into a structure from the Materials Project or the Crystallography Open Database and relaxing it with the learned potential PET-OMat"}, "values": {"plasma_frequency_eV": 1.13, "rms_fermi_velocity_1e5_m_per_s": 1.97, "resistivity_times_mean_free_path_1e-16_ohm_m2": 79.4, "lowest_plasma_frequency_eV": 0.84, "highest_plasma_frequency_eV": 1.26, "resistivity_times_mean_free_path_along_best_axis_1e-16_ohm_m2": 68.2, "resistivity_times_mean_free_path_along_worst_axis_1e-16_ohm_m2": 118}, "ground_state": {"method": "r²SCAN", "program": "dft", "energy_above_hull_meV_per_atom": 31, "magnetic_order": "antiferromagnetic"}, "notes_on_the_results": {"notes": ["The plasma frequency is 1.26 eV in the ab plane and 0.84 along c, with a root mean square of 1.13. On their own k-mesh, these sums have 0.24 states per eV and atom at the Fermi level.", "The resistivity times λ is 68.2 × 10⁻¹⁶ Ω m² in the ab plane and 118 along c, with a harmonic mean of 79.4.", "In this method it has few carriers, whose number rests on a slight overlap of the bands, so these figures are only rough.", "The remaining notes are on the crystal's structure and ground state.", "DFT often gives a metal weak moments that the real one lacks, so this one's may not be real.", "In its magnetic order, a distortion shifts atoms by up to 0.02 Å, which is averaged out in the structure that is given."]}, "run_times": {"this_property": ["r²SCAN single point with band energies, 7 runs (24 atoms, 200 k-points, spin-polarised): from 27 s (bands at 27 k-points) to 3.5 min (bands at 320 k-points) on 16 vCPUs (AMD EPYC), summing to 15 min.", "BoltzTraP2, band interpolation and Boltzmann transport, 4 runs (24 atoms): from 3 s (14 bands, 27 irreducible k-points) to 4 s (16 bands, 301 irreducible k-points) on 4 vCPUs (AMD EPYC), summing to 14 s.", "Together these used 4.1 vCPU-hours."]}}